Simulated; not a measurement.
{"formula": "Ba2BiSbSe5", "space_group": "Cmc2_1", "property": "Mössbauer parameters", "of": {"nucleus": "121Sb"}, "method": {"name": "r²SCAN+rVV10", "program": "dft", "known_error": "These runs use's own PAW data, which differ from the ground state's."}, "notes": ["The parameters are for atoms at rest. Velocities are for the γ ray of 37.13 keV. The coupling is eQVzz, for the ground level's tabulated quadrupole moment Q of −543 mb (Stone, IAEA, INDC(NDS)-0833, 2021).", "Spin–orbit coupling is left out, which can move the gradients at and beside Bi and Sb. In our tests it moved some heavy elements' by next to nothing, and Bi's in Bi₂Se₃ by over half."], "caution": "The crystal's structure or ground state is in some doubt; see the notes after the results.", "structure": {"cell": {"a": 4.45, "b": 18.702, "c": 13.421}, "sites": [["Ba", "4a", 0, 0.105, 0], ["Ba", "4a", 0, 0.1347, 0.3717], ["Bi", "4a", 0, 0.2168, 0.6554], ["Sb", "4a", 0, 0.4586, 0.229], ["Se", "4a", 0, 0.0612, 0.6101], ["Se", "4a", 0, 0.2768, 0.014], ["Se", "4a", 0, 0.3252, 0.3067], ["Se", "4a", 0, 0.3669, 0.6845], ["Se", "4a", 0, 0.4914, 0.9186]], "relaxed_in": "r²SCAN+rVV10", "starting_structure": "a calculated one from the Alexandria database"}, "values": {"sites": {"Sb": {"isomer_shift_mm_per_s": -6.98, "quadrupole_coupling_mm_per_s": 3.61, "Vzz_1e21_V_per_m2": -8.22, "asymmetry": 0.08, "Vzz_axis": "towards a neighbouring Se"}}}, "ground_state": {"method": "r²SCAN+rVV10", "program": "dft", "energy_above_hull_meV_per_atom": 49, "magnetic_order": "none"}, "notes_on_the_results": {"notes": ["By Löwdin's projections in the DFT code, Sb's valence shell holds 1.90 s and 2.48 p electrons, of which the p orbital along the axis of Vzz holds 0.85 electrons, and the two across it 0.82 each on average. These counts move charge from anions to cations, so they compare only between sites with like neighbours, and to about 0.03 electron. In our tests an imbalance of under 0.2 electron followed the gradient poorly. In a few test crystals an s electron was worth about −19 mm/s of shift, and a p electron +1.", "The isomer shift is against InSb, from the density at the nucleus by a straight line that is fitted to the measured shifts of 16 sites. How well it ranks similar crystals hasn't been tested.", "The remaining notes are on the crystal's structure and ground state.", "The ground state's bands, in r²SCAN+rVV10, touch or overlap only slightly, and that functional can close a real gap.", "Spin–orbit coupling takes the ground state's density of states at the Fermi level from 0.02 to 0.10 per eV per atom."]}, "run_times": {"this_property": ["r²SCAN+rVV10 single point with electric field gradients (18 atoms, 432 k-points): 2.2 min on 16 vCPUs (Intel Xeon).", "r²SCAN+rVV10 single point with electric field gradients on a coarser k-mesh as a check (18 atoms, 180 k-points): 2.0 min on 4 vCPUs (Intel Xeon).", "r²SCAN+rVV10 single point (18 atoms, 180 k-points): 76 s on 16 vCPUs (AMD EPYC).", "Together these used 63 vCPU-minutes."]}}